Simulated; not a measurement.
{"step": "RuCl2(CO)3* → RuCl(CO)3* + Cl*", "covered_by": "Si*, 14 in the cell, or 14.4 a nm²", "face": "CsCl-type RuSi(110)", "about": "Part of a network of reactions for the thermal atomic layer deposition of RuSi on itself. The slab was cut from the crystal at rev-vdW-DF2's lattice (a = 2.931 Å), and is 6.3 Å thick, with its lowest 50% of atoms held and Ru and Si outermost. In rev-vdW-DF2 it had the lowest surface energy of 8 endings of 5 low-index faces that aren't polar, each in its smallest cell, at chemical potentials midway between those of the film's equilibria with its two neighbouring solids. In rev-vdW-DF2's tests of this slab with Cl, CO and an adatom, a finer k-mesh than the energies' moved an energy of adsorption by up to 0.03 eV (1.5%), a wider cell (where the site was the same) by 0.02 eV (1.1%), and more held layers by 0.04 eV (2.2%), where the percentages are of those energies' mean size. The film is taken to be this form of the crystal, though it may grow in another, or be amorphous.", "method": "Plane-wave PAW DFT in our DFT code. rev-vdW-DF2 made the structures and vibrations, from starts that learned potentials proposed, and r²SCAN+rVV10, optB88-vdW and RPBE are single points on those structures. optB88-vdW is close kin to rev-vdW-DF2, so their agreement shows little. RPBE has no dispersion, so it binds large fragments too weakly, to the slab and to each other. A star marks what is adsorbed. Energies are electronic, with no zero-point energy unless they say so. PET-MAD ran with D3 dispersion. The slab is Ru32Si32, with its lowest 32 atoms held, in a cell of 0.97 nm² by 27.5 Å, with a dipole correction. Its k-mesh is 2×2 shifted for structures and 3×3 for energies, which are extrapolated from a Gaussian smearing of 0.2 eV. Each energy had a search for lower electronic states. rev-vdW-DF2's also tested for a magnet, and the other methods have spin only where it found one. In a bond or a structure the slab's atoms are marked (s) and the layer's (l), and z is from the slab's highest atom under the layer alone. Atoms count as bonded within 1.22 times the sum of their covalent radii plus 0.1 Å, and hollows of different stacking aren't told apart. Wavenumbers are with the slab held still, so by the reduced mass the stretch of a bond to one of its atoms is too low, by up to about half where that atom is much the lighter. The layer is held still too, so the stretch of a heavy atom's bond to one of its light atoms can be several times too low. The layer serves as the surface. Its atoms stay near their places in the lowest arrangement found in which all touch the slab, and none of the slab's moves by over about 1.8 Å. Each energy is taken against that layer alone. Whatever the equation names is added to the whole layer. Whether such a layer would form, or last at a process's temperature, isn't tested here. Each reactant and product is at its lowest found, in a cell of its own with the whole layer.", "the_layer_alone_in_rev-vdW-DF2": {"copies_by_their_bonds": {"Si to 1 Ru and 1 Si": 10, "Si to 2 Ru and 1 Si": 4}, "contacts_of_bonding_length_between_copies": {"Si–Si": 22}}, "search": "The learned potential PET-MAD began 18 scans and 40 guesses with the bonds half made, and refined the lowest. Another search began from a low pose of RuCl2(CO)3* that DFT had relaxed, and DFT also tried pulling that apart. DFT tried only the lowest few paths, and a lower one may exist. Moves between sites are taken to be faster than the step.", "known_errors": ["Against 15 barriers of small molecules on Ru, Rh, Ir and NiAl, derived from measurements (three are those of functionals that match molecular beams, one of them RPBE), the mean absolute error was 0.41 eV (46% of the mean size) in rev-vdW-DF2, 0.50 (55%) in r²SCAN+rVV10, 0.35 (39%) in optB88-vdW and 0.16 (18%) in RPBE. On average rev-vdW-DF2 put the 7 from the gas 0.56 eV (77%) too low, the 5 splittings on the surface 0.29 eV (31%) too low and the 3 recombinations 0.28 eV (22%) too high. In rev-vdW-DF2, 29 differences between them of over 0.2 eV (0.87 on average) were 58% off, and 86% had the right sign. So rev-vdW-DF2 missed our pass mark (0.2 eV and 25%, with differences under 50% off and 85% right in sign). RPBE met it. Trends between faces are barely tested. No measured case had a halogen, a precursor or a large ligand, or was on Mo or a silicide.", "In all 26 whole reactions that were checked against tabulated enthalpies (of metal halides, carbonyls and RuO₄), all four methods put the way from the gaseous precursor to the film too far uphill, by a mean 1.6 to 1.9 eV a molecule (47% to 57% of the mean size). Their spread doesn't show this error, and how it's shared among the steps is unknown.", "That check is of clean faces. Among spectators only two values were checked, water's binding among O on Ru and CO's barrier to burning among O on Rh (with 0.44 of a layer, against the measured 0.5), and the mean absolute error was 0.18 eV (20% of the mean size) in rev-vdW-DF2, 0.33 (37%) in r²SCAN+rVV10, 0.18 (21%) in optB88-vdW and 0.27 (30%) in RPBE. These are too few for a pass.", "A lower arrangement may exist. A fragment that is no step's reactant has seldom had such a start.", "Of 161 random states and tops on covered faces, a search twice as long from another seed found one lower by over 0.1 eV for 29 (18%), by 1.12 eV at most, and only a higher one for 25. It found one for 1 of the 2 that had none.", "In 14 random cases with no spin in the narrower cells, VASP's r²SCAN+rVV10 gave the saddles' heights over their two ends within 0.008 eV of this program's on average (1.0% of their mean size), and 0.04 eV at worst."], "outcome": "The top is a saddle that was converged on DFT's forces, with a negative curvature along its mode. DFT relaxations from its two sides gave the structures before and after it. Those could stop at 0.05 eV/Å, so either may be a shelf and no true minimum.", "top_above_the_reactants_eV": {"covered": {"rev-vdW-DF2": 0.59, "r²SCAN+rVV10": 0.67, "optB88-vdW": 0.6, "RPBE": 0.54, "range": "0.13 eV, 22% of their mean size (0.08 eV without RPBE)"}, "clean": {"rev-vdW-DF2": 0.28, "r²SCAN+rVV10": 0.27, "optB88-vdW": 0.28, "RPBE": 0.19}}, "top_above_the_free_molecule_eV": {"covered": {"rev-vdW-DF2": -1.68, "r²SCAN+rVV10": -1.58, "optB88-vdW": -1.97, "RPBE": -0.49, "range": "1.48 eV, 103% of their mean size (0.39 eV without RPBE)", "signs": "agree"}, "clean": {"rev-vdW-DF2": -2.88, "r²SCAN+rVV10": -3.1, "optB88-vdW": -2.82, "RPBE": -0.99}}, "rise_of_the_top_from_the_clean_face_eV": {"rev-vdW-DF2": 1.19, "r²SCAN+rVV10": 1.52, "optB88-vdW": 0.85, "RPBE": 0.5, "range": "1.02 eV, 100% of their mean size (0.67 eV without RPBE)", "signs": "agree"}, "rates": {"about": "By transition-state theory, at kT/h over the highest in free energy of the top and the two sides, with no tunnelling, diffusion or count of equivalent paths. Where two fragments meet, a constant is per site, and is to be multiplied by both coverages. The adsorbate's atoms vibrate harmonically on a rigid slab, with imaginary modes and those under 50 cm⁻¹ raised to that, which understates the entropy of what is loosely bound. They leave out the layer's own vibrations and the entropy of its arrangements. The products apart have no energy here, so no rise to them is counted.", "°C": [200, 300, 400], "forward": {"rev-vdW-DF2_zero_point_change_to_the_top_eV": -0.02, "rev-vdW-DF2_prefactor_over_the_top_at_300_°C_per_s": "5.9e+12", "log10_rate_constant_per_s": {"rev-vdW-DF2": [6.7, 7.8, 8.5], "r²SCAN+rVV10": [5.9, 7.1, 8.0], "optB88-vdW": [6.5, 7.6, 8.4], "RPBE": [7.2, 8.2, 8.9], "range": [1.3, 1.1, 0.9], "range_without_RPBE": [0.8, 0.7, 0.5]}}, "from_the_gas": {"about": "Of an ideal gas that is trapped at every collision, and then either leaves or takes this step, on 15 sites a nm².", "collisions_per_site_and_s_at_10_Pa": [5000.0, 4600.0, 4200.0], "log10_chance_per_collision": {"rev-vdW-DF2": [0.0, 0.0, 0.0], "r²SCAN+rVV10": [0.0, 0.0, 0.0], "optB88-vdW": [0.0, 0.0, 0.0], "RPBE": [-0.4, -0.9, -1.4], "range": [0.4, 0.9, 1.4], "range_without_RPBE": [0.0, 0.0, 0.0]}}}, "in_rev-vdW-DF2": {"apart": {"RuCl2(CO)3*": "Ru to 1 Si; Cl to 1 Si", "Cl*": "Cl to 1 Si"}, "along_the_path": {"before": {"eV_against_the_top_on_the_structures_mesh": -0.59, "parting_Ru1–Cl8_Å": 2.47, "bonded": "Ru to 1 Si; Cl to 1 Si"}, "top": {"eV_against_the_top_on_the_structures_mesh": 0.0, "parting_Ru1–Cl8_Å": 2.76, "bonded": "Ru to 1 Si; Cl to 1 Si"}, "after": {"eV_against_the_top_on_the_structures_mesh": -1.24, "parting_Ru1–Cl8_Å": 4.23, "bonded": "Ru to 2 Si; Cl to 1 Si (×2)"}}, "at_the_top": {"bonds_to_the_slab_Å": {"Ru1–Si(l)": [2.53], "Cl8–Si(l)": [2.56]}, "own_bonds_Å": {"Ru1–C2": 1.85, "C2–O3": 1.15, "Ru1–C4": 1.89, "C4–O5": 1.15, "Ru1–C6": 1.99, "C6–O7": 1.14, "Ru1–Cl8": 2.76, "Ru1–Cl9": 2.42}, "bader_charge_e": -0.72, "bader_charges_e": {"Ru1": 0.77, "C2": 0.97, "O3": -1.09, "C4": 0.95, "O5": -1.1, "C6": 1.02, "O7": -1.09, "Cl8": -0.6, "Cl9": -0.56}, "work_function_eV": {"the_layer_alone": 4.31, "with_it": 5.0}, "wavenumbers_cm-1": "49i 26 31 53 55 64 78 82 87 91 96 116 134 158 293 351 387 401 450 468 493 521 548 608 1980 2013 2071", "structure_Å": "Ru1 0.00 0.00 5.36; C2 1.77 0.41 5.70; O3 2.87 0.67 5.94; C4 0.33 -1.85 5.47; O5 0.53 -2.98 5.54; C6 -0.77 0.16 7.19; O7 -1.07 0.27 8.29; Cl8 -2.64 -0.66 4.90; Cl9 -0.54 2.33 5.03; Si(l) 0.92 0.02 3.00; Si(l) -3.75 -0.72 2.60"}}, "doubts": ["Some of these results are doubtful; see the notes after them."], "notes_on_the_results": {"doubts": ["RuCl2(CO)3* moves an atom of the slab or the layer by 0.93 Å, so it doesn't simply lie on the face as that was cut.", "Cl* moves an atom of the slab or the layer by 0.82 Å, so it doesn't simply lie on the face as that was cut.", "The top moves an atom of the slab or the layer by 0.89 Å, so it doesn't simply lie on the face as that was cut."]}, "run_times": ["a search for a fragment's layers with the learned potential PET-MAD (84 atoms): 1,604 s on 16 vCPUs (AMD EPYC).", "anneals by molecular dynamics, and relaxations with a learned potential, and not DFT (78 atoms): 102 s on one shared H100.", "relaxations with a learned potential, and not DFT (78 atoms): 2 s on one shared H100.", "rev-vdW-DF2 relaxation of a slab in our DFT code, 5 runs (78 atoms): 53 to 130 s each on 16 vCPUs (AMD EPYC, Intel Xeon).", "rev-vdW-DF2 single point on a slab in our DFT code, with a search for lower electronic states, 4 runs (78 to 87 atoms): 35 to 612 s each on 16 vCPUs (AMD EPYC, Intel Xeon).", "a search for a fragment's poses with the learned potential PET-MAD (87 atoms): 1,367 s on 16 vCPUs (AMD EPYC).", "a search for a step's saddles with the learned potential PET-MAD, 2 runs (87 atoms): 1,903 to 2,157 s each on 16 vCPUs (AMD EPYC, Intel Xeon).", "rev-vdW-DF2 search for a saddle and its ends in our DFT code, with the learned potential PET-MAD choosing the steps, 4 runs (87 atoms): 1,833 to 2,541 s each on 16 vCPUs (Intel Xeon).", "r²SCAN+rVV10 single point on a slab in our DFT code, with a search for lower electronic states, 2 runs (78 to 87 atoms): 134 to 181 s each on 16 vCPUs (Intel Xeon).", "optB88-vdW single point on a slab in our DFT code, with a search for lower electronic states, 2 runs (78 to 87 atoms): 30 to 83 s each on 16 vCPUs (AMD EPYC, Intel Xeon).", "RPBE single point on a slab in our DFT code, with a search for lower electronic states, 2 runs (78 to 87 atoms): 29 to 67 s each on 16 vCPUs (AMD EPYC, Intel Xeon).", "rev-vdW-DF2 relaxation of a held top in our DFT code, with the learned potential PET-MAD choosing the steps, 2 runs (87 atoms): 124 to 155 s each on 16 vCPUs (Intel Xeon).", "rev-vdW-DF2 force constants of an adsorbate by finite differences in our DFT code, 2 runs (87 atoms): 539 to 756 s each on 16 vCPUs (Intel Xeon)."]}